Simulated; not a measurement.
{"formula": "ScFeC", "space_group": "C2/m", "property": "magnetic ground state among collinear orders", "method": {"name": "r²SCAN", "program": "dft", "known_error": "On metals of V to Ni other than oxides and halides in our tests, it told rightly whether a magnet has a net moment or is an antiferromagnet in 82 of 96, made strong magnets' net moments 14% too large on average, and gave moments to 13 of 22 that have no magnetic order. Its competing phases and elements may have used any of our builds. Put on one zero, their energies agreed within 0.13 meV per atom in nine of ten, but about one magnetic run in fifty ended in another state."}, "notes": ["The moments are spins alone, and a site's is that within a sphere whose radius is about 0.4 of its atom's shortest bond.", "r²SCAN puts the magnetic metals Cr, Fe and Co too low in energy beside many of their compounds, so one that has been made can seem unstable, most of all where that element is among its competing phases.", "Plain r²SCAN's moments in the antiferromagnetic metals that we tested were about right where the measured ones are large, but 1 to 2 μB too high where those are about 2 μB or less. Plain r²SCAN also gives moments, small or large, to many metals that have no magnetic order."], "caution": "Some of these results are doubtful; see the notes after them.", "structure": {"cell": {"a": 9.067, "b": 3.064, "c": 5.916, "beta": 121.61}, "sites": [["Sc", "4i", 0.0744, 0, 0.344], ["Fe", "4i", 0.3103, 0, 0.9167], ["C", "4i", 0.3168, 0, 0.2823]], "relaxed_in": "r²SCAN", "starting_structure": "a calculated one from the Alexandria database"}, "values": {"magnetic_order": "antiferromagnetic", "kind_of_order_is_decided_in_this_method": true, "net_moment_μB_per_formula_unit": 0.0, "site_moments_μB": {"Sc": [0.07, -0.07], "Fe": [1.58, -1.58], "C": [0.08, -0.08]}, "list_of_orders": [{"order": "the ground state's order (spins opposed in none of the Fe–Fe pairs at 2.37 Å, none at 3.04 Å and all at 4.73 Å)", "energy_meV_per_magnetic_atom": -7.7}, {"order": "parallel spins", "energy_meV_per_magnetic_atom": 0}, {"order": "spins opposed in 1/4 of the Fe–Fe pairs at 2.37 Å, none at 3.04 Å and 3/4 at 4.73 Å", "energy_meV_per_magnetic_atom": 15.2}, {"order": "spins opposed in half of the Fe–Fe pairs at 2.37 Å, none at 3.04 Å and half at 4.73 Å", "energy_meV_per_magnetic_atom": 26}, {"order": "spins opposed in all of the Fe–Fe pairs at 2.37 Å, none at 3.04 Å and none at 4.73 Å", "energy_meV_per_magnetic_atom": 47}]}, "ground_state": {"method": "r²SCAN", "program": "dft", "energy_above_hull_meV_per_atom": 203}, "notes_on_the_results": {"notes": ["By their coarse meshes of k-points, the list's energies can be several meV off.", "Spins are parallel out to 4.32 Å, and opposed in all of the Fe–Fe pairs at 4.71 Å and in none at 4.79 Å.", "This is the lowest state found from 19 collinear starts. The list's distances and energies, per Fe, are from rougher runs with fewer k-points, on the structure relaxed from parallel spins. With the two compared states relaxed and with the full k-points, this state lies 10.6 meV per Fe below parallel spins. The list leaves out further states, from +33 up."]}}